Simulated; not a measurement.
{"formula": "NiFeSe2", "space_group": "P-4m2", "property": "magnetic ground state among collinear orders", "method": {"name": "r²SCAN+rVV10", "program": "dft", "known_error": "On metals of V to Ni other than oxides and halides in our tests, it told rightly whether a magnet has a net moment or is an antiferromagnet in 82 of 96, made strong magnets' net moments 14% too large on average, and gave moments to 13 of 22 that have no magnetic order. Its competing phases and elements may have used any of our builds. Put on one zero, their energies agreed within 0.13 meV per atom in nine of ten, but about one magnetic run in fifty ended in another state."}, "notes": ["The moments are spins alone, and a site's is that within a sphere whose radius is about 0.4 of its atom's shortest bond.", "Plain r²SCAN's moments in the antiferromagnetic metals that we tested were about right where the measured ones are large, but 1 to 2 μB too high where those are about 2 μB or less. Plain r²SCAN also gives moments, small or large, to many metals that have no magnetic order.", "Without a U, r²SCAN+rVV10 can turn an insulating sulfide or selenide with moments into a metal, as r²SCAN did GaV₄S₈ in our tests, though most such metals had no gap in HSE06 either."], "caution": "Some of these results are doubtful; see the notes after them.", "structure": {"cell": {"a": 3.73, "c": 5.526}, "sites": [["Ni", "1a", 0, 0, 0], ["Fe", "1b", 0.5, 0.5, 0], ["Se", "2g", 0, 0.5, 0.2671]], "relaxed_in": "r²SCAN+rVV10", "starting_structure": "a calculated one from the Alexandria database"}, "values": {"magnetic_order": "antiferromagnetic", "kind_of_order_is_decided_in_this_method": true, "net_moment_μB_per_formula_unit": 0.0, "site_moments_μB": {"Ni": [0.53, -0.53], "Fe": [3.16, -3.16, 2.98, -2.98], "Se": [0.04, -0.04]}, "list_of_orders": [{"order": "the ground state's order (spins opposed in all of the Fe–Fe pairs at 3.77 Å and all at 5.46 Å)", "energy_meV_per_magnetic_atom": -116}, {"order": "spins opposed in all of the Fe–Fe pairs at 3.77 Å and none at 5.46 Å (0.3 μB on Ni)", "energy_meV_per_magnetic_atom": -98}, {"order": "spins opposed in half of the Fe–Fe pairs at 3.77 Å and all at 5.46 Å (no moment on Ni)", "energy_meV_per_magnetic_atom": -85}, {"order": "spins opposed in half of the Fe–Fe pairs at 3.77 Å and none at 5.46 Å (no moment on Ni)", "energy_meV_per_magnetic_atom": -76}, {"order": "parallel spins (0.1 μB on Ni)", "energy_meV_per_magnetic_atom": 0}]}, "ground_state": {"method": "r²SCAN+rVV10", "program": "dft", "energy_above_hull_meV_per_atom": 31}, "notes_on_the_results": {"notes": ["By their coarse meshes of k-points, the list's energies can be several meV off.", "The crystal's relaxation began in space group Pm with 4 atoms in the primitive cell, and ended within 0.03 Å of the higher symmetry of space group P-4m2.", "Spins are opposed in half of the Fe–Ni pairs at 2.64 Å and in all of the Fe–Fe pairs at 3.73 Å.", "This is the lowest state found from 14 collinear starts. The list's distances and energies, per Ni or Fe atom, are from rougher runs with fewer k-points, on the structure relaxed from parallel spins. With the two compared states relaxed and with the full k-points, this state lies 121 meV per Ni or Fe atom below parallel spins. The list leaves out further states, from −104 up.", "In its magnetic order, a distortion shifts atoms by up to 0.02 Å, which is averaged out in the structure that is given. Before that averaging, half of Fe has 4 Se at 2.40 Å and half has 4 Se at 2.36 Å."]}}